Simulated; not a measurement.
{"formula": "SrMnO3", "space_group": "P6_3/mmc", "property": "quasiparticle band gap", "method": {"name": "G₀W₀ from r²SCAN, without phonons or spin–orbit coupling, but for the values that name the coupling", "program": "VASP 6.6.1", "known_error": "In our tests on 16 magnetic insulators of 3d metals, G₀W₀ from r²SCAN missed the measured gap, mostly an optical one, by 0.35 eV on average and by 1.1 at worst, and was usually too narrow."}, "notes": ["The d orbitals of Mn are filled as in the ground state, but neither r²SCAN nor G₀W₀ has a U.", "Excitations within a partly filled d shell can absorb light far below this gap.", "VASP gives the quasiparticle levels, in the ground state's magnetic order, and our own scripts extrapolate them in k-points and basis and interpolate them between k-points.", "The remaining notes are on the crystal's structure and ground state.", "r²SCAN+U can choose the wrong magnetic order, or give one to a crystal that really has none."], "structure": {"cell": {"a": 5.448, "c": 9.077}, "sites": [["Sr", "2a", 0, 0, 0], ["Sr", "2c", "1/3", "2/3", 0.25], ["Mn", "4f", "1/3", "2/3", 0.6131], ["O", "6g", 0.5, 0, 0], ["O", "6h", 0.8189, 0.6378, 0.25]], "relaxed_in": "r²SCAN+U (U = 1.7 eV on Mn)", "starting_structure": "a measured one from the Crystallography Open Database"}, "values": {"band_gap_eV": 3.57, "gap_type": "indirect", "valence_top_at": "M", "conduction_bottom_at": "Γ", "least_direct_gap_eV": 3.69, "least_direct_gap_at": "H", "numerical_error_eV": 0.08, "band_gap_with_spin_orbit_eV": 3.56, "band_gap_in_r²SCAN_eV": 2.39, "quasiparticle_weight_at_valence_top": 0.7, "quasiparticle_weight_at_conduction_bottom": 0.71}, "measured": ["Measured on SrMnO3 (4H hexagonal perovskite, P63/mmc): band gap 2.5 eV (film, UV-Vis transmission)."], "ground_state": {"method": "r²SCAN+U", "program": "our DFT code", "energy_above_hull_meV_per_atom": 0, "band_gap_eV": 2.33, "magnetic_order": "antiferromagnetic"}, "notes_on_the_results": {"notes": ["In r²SCAN+U the valence-band top lies elsewhere, at Γ.", "By their charge within the atoms' spheres, the states at the top are 44% O p and 40% Mn d, and those at the bottom 68% Mn d and 17% O p. In these runs r²SCAN's own gap is 2.39 eV, and these two states lie 2.55 eV apart in it. The electrons' permittivity ε∞, in the RPA on r²SCAN's orbitals, is 5.5 on the finest mesh. The quasiparticles' weights Z are 0.70 at the top and 0.71 at the bottom.", "Convergence: meshes of 8 and 18 k-points, with the screening and the empty bands cut off at 100 eV, put the two edge states 3.88 eV apart. Extrapolating the mesh changes that by 0.00 eV, and extrapolating the basis by −0.31 eV. These steps are numerical, and only their sum is G₀W₀'s gap. The basis's effect was found on a coarse mesh, with cutoffs of up to 350 eV, and carried to these states by a fit on their orbitals. The gap's numerical error is about ±0.08 eV, mostly from the basis.", "With spin–orbit coupling and the spins along c, the gap is 3.56 eV. The shifts are those of like states in PBEsol+U, at the edges' k-points and others near them in energy. They are found in a fixed potential, so any reordering of the d orbitals is left out. Self-consistent r²SCAN+U was tried first, but didn't finish, or didn't reach this state or find its like levels."]}, "run_times": {"this_property": ["Our DFT code, r²SCAN+U single point with band energies (20 atoms, 196 k-points, bands at 4 k-points, spin-polarised): 14 s on 16 vCPUs (AMD EPYC)."]}}